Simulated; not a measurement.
{"material": "amorphous CaMgSi₂O₆", "defect": "Cr in place of Mg", "method": "These results are calculated by density functional theory, in the hybrid HSE06 unless a key names another functional. The film is modelled by 6 periodic cells, with no surface, which were chosen from 8 for a low energy, a wide gap and few dangling bonds. First the learned potential PET-MAD-S 1.6 quenched them from the melt at about 70 K/ps, with springs to keep hot anions from pairing. r²SCAN then aged each by keeping whichever of over 100 local disturbances lowered it, and r²SCAN+rVV10 relaxed it to zero stress. Plain r²SCAN then relaxed its atoms once more. Each site is a random Mg atom of a cell. The film only relaxes about the defect, and isn't melted or annealed with it, so an impurity that was there during growth may be bonded otherwise. Our plane-wave PAW DFT code relaxed each charge at fixed volume and spin, first in r²SCAN (500 eV) from distorted starts and from the neighbouring charges' structures, and then in HSE06 (450 eV) from the best of those, at the k-point (¼, ¼, ¼), with Γ too for the band edges. Spin–orbit coupling and zero-point motion are left out. Charged cells have Kumagai and Oba's correction, and vertical levels that of Gake et al., both in our own code, with the film's dielectric constants from perturbation theory in r²SCAN, at Γ in one to three of its cells.", "known_error": "In our tests, mostly on vacancies, H and main-group guests in oxides and nitrides, a site's thermodynamic level in HSE06 moved by 0.05 eV in VASP at the same structures (root mean square), by 0.2 in a cell four times as large, and by 0.2 with 60% more starts, which moved a mean of six sites by 0.1. Most hardly moved, and a few by 1 eV or more. Those starts moved HSE06's vertical levels by 0.4 eV, and formation energies in both HSE06 and r²SCAN by 0.2, apart from two sites in Si₃N₄. Where we compared them, HSE06's gaps of such cells lay from about 1.5 eV under measured ones (SiO₂ and AlN) to about 1 over (Nb₂O₅), so whether a level near an edge is in a real film's gap isn't settled.", "check_against_measurements": "In HSE06, eleven vertical levels in amorphous oxides were 0.9 eV from measured absorption, photoemission and detrapping energies (root mean square), which misses our bar of 0.6, though an absorption also has the attraction that these leave out. The error in a change was 1.2 eV, against 2.1 for predicting none. HSE06's thermodynamic levels in two silicate glasses failed against redox potentials in melts: under 80% of pairs were in order, and changes were worse than predicting none. A melt compensates each charge and these cells don't, and the errors follow the defect's charge, by about 1 eV for each unit.", "warnings": ["Some of these results are doubtful; see the notes after them."], "definitions": "A level is the Fermi level at which two relaxed charges are equal in energy, whatever barrier lies between them. A vertical level keeps the atoms of its first charge, and has no attraction between electron and hole. Each method's edges are its own highest filled and lowest empty levels of the same cell with nothing added. They can be tail states, and they and the film's own traps can lie on the miscoordinated atoms that a fast quench leaves. U is the level at which a charge gains an electron less that at which it loses one. It is given only at sites where every carrier is on or beside the defect, and the spin on the Cr changes in both steps with no bond between anions made or broken, so its mean needn't be the difference of the mean levels. A carrier counts as spread if under about half of it lies in a sphere of 15 atoms' volume. So small a cell can't hold a shallow, hydrogen-like state. A state with no unpaired electron is spin-restricted. Each method has its own state of each charge, which is the lowest that it found, except that one with a spread carrier has to be 0.7 eV lower to count, and one with a carrier trapped elsewhere 0.5 eV. Charges that weren't tried can be lower, as the film itself can trap further carriers. A bond is any contact within 0.45 Å of the covalent radii's sum that no third atom bridges at over 80°. Formation energies have the Fermi level at the method's own valence edge, and exchange atoms with bcc Cr and hcp Mg. They leave out what the glass itself gained, where undoing the defect shows a gain. If the Cr held all the change, its formal valence would be the charge plus 2. An atom's spin or share is that in its Voronoi cell.", "charges_tried": ["+3", "+2", "+1", "0", "−1"], "charges_left_out_as_too_large_for_the_cell": ["+4"], "site": "2 of 6", "place_angstrom": [2.06, 3.99, 4.24], "bonds_of_the_Mg_that_was_there_in_r2scan": "O at 1.90, O at 1.93, O at 1.94, O at 2.01 Å", "the_host_cells_atoms_by_number_of_bonds_in_r2scan": {"Ca": {"5": 3, "6": 5, "7": 3}, "Mg": {"4": 5, "5": 6}, "O": {"2": 9, "3": 41, "4": 16}, "Si": {"4": 21, "5": 1}}, "structure_before_relaxing_made_from_the_r2scan_host": {"lattice_angstrom": [[10.916, -0.122, -0.062], [-0.125, 11.367, -0.195], [-0.061, -0.194, 11.005]], "positions_angstrom": {"Ca1": [7.55, 8.41, 9.04], "Ca2": [5.87, 8.52, 1.14], "Ca3": [9.68, 10.27, 0.47], "Ca4": [5.03, 11.3, 2.73], "Ca5": [4.55, 0.19, 9.79], "Ca6": [9.97, 0.04, 7.39], "Ca7": [4.34, 5.27, 10.69], "Ca8": [2.79, 11.1, 6.45], "Ca9": [8.53, 0.28, 3.99], "Ca10": [2.56, 2.76, 1.06], "Ca11": [0.23, 5.82, 1.56], "Mg12": [6.17, 10.83, 6.07], "Mg13": [8.27, 5.91, 6.79], "Mg14": [3.51, 3.0, 7.31], "Mg15": [1.91, 9.41, 3.93], "Mg16": [10.62, 3.26, 6.41], "Mg17": [1.49, 9.63, 9.08], "Mg18": [2.41, 7.91, 0.23], "Mg19": [10.42, 2.59, 0.04], "Mg20": [8.84, 5.02, 9.61], "Mg21": [7.03, 7.06, 3.9], "O22": [5.82, 8.93, 3.35], "O23": [6.11, 5.56, 7.05], "O24": [2.16, 9.86, -0.03], "O25": [0.67, 6.61, 10.2], "O26": [10.17, 8.91, 6.42], "O27": [10.77, 3.45, 1.85], "O28": [2.44, 4.23, 6.12], "O29": [8.95, 1.92, 6.21], "O30": [3.73, 0.64, 0.91], "O31": [1.53, 5.12, 8.26], "O32": [0.87, 7.99, 7.97], "O33": [1.25, 0.25, 1.91], "O34": [9.0, 4.14, 7.51], "O35": [4.6, 3.73, 1.07], "O36": [1.58, -0.03, 4.61], "O37": [4.06, 7.04, 1.43], "O38": [8.6, 8.23, 4.37], "O39": [8.13, 8.43, 0.24], "O40": [1.08, 1.72, 10.35], "O41": [7.78, 7.82, 6.78], "O42": [5.46, 9.27, 10.07], "O43": [3.37, 7.87, 3.91], "O44": [9.15, 1.21, 0.62], "O45": [8.64, 3.17, 3.54], "O46": [1.06, -0.16, 8.4], "O47": [6.84, 5.06, 9.49], "O48": [1.63, 7.56, 1.97], "O49": [4.54, 9.89, 5.4], "O50": [0.08, 3.9, 4.6], "O51": [8.09, 10.35, 5.83], "O52": [2.18, 4.82, -0.11], "O53": [7.13, 6.9, 2.01], "O54": [9.38, 6.68, 8.59], "O55": [10.53, 1.39, 3.52], "O56": [6.74, 0.68, 10.49], "O57": [9.73, 7.43, 2.19], "O58": [6.94, 2.54, 1.41], "O59": [7.98, 5.51, 4.82], "O60": [3.58, 7.37, 9.76], "O61": [3.52, 6.45, 6.89], "O62": [8.41, 10.5, 8.95], "O63": [3.03, 1.5, 8.49], "O64": [10.56, 8.85, 9.86], "O65": [6.27, 0.13, 8.07], "O66": [4.47, 4.15, 8.6], "O67": [3.14, 10.11, 2.44], "O68": [1.95, 9.14, 5.95], "O69": [2.57, 5.38, 3.05], "O70": [10.58, 4.06, 9.94], "O71": [4.31, 1.92, 5.89], "O72": [9.77, 9.99, 2.8], "O73": [0.57, 2.19, 7.68], "O74": [5.46, 7.32, 5.29], "O75": [6.42, 4.52, 2.96], "O76": [5.06, 2.31, 3.29], "O77": [6.58, 3.3, 5.18], "O78": [0.99, 6.52, 6.03], "O79": [7.11, 11.32, 1.77], "O80": [6.36, 0.7, 4.76], "O81": [3.43, 9.79, 8.48], "O82": [6.66, 3.04, 7.7], "O83": [8.5, 1.64, 8.71], "O84": [2.1, 2.29, 3.29], "O85": [5.36, 7.97, 7.89], "O86": [9.0, 5.64, 11.42], "O87": [11.2, 8.17, 4.28], "Si88": [5.54, 2.09, 4.88], "Si89": [1.19, 0.97, 3.42], "Si90": [8.63, 8.83, 5.91], "Si91": [10.26, 3.02, 3.32], "Si92": [7.48, 4.16, 4.14], "Si93": [7.57, 1.14, 0.92], "Si94": [2.95, 6.87, 2.62], "Si95": [5.7, 3.31, 2.12], "Si96": [5.08, 6.8, 6.8], "Si97": [9.91, 8.52, 3.38], "Si98": [8.23, 2.68, 7.43], "Si99": [2.12, 5.64, 6.83], "Si100": [10.7, 7.46, 9.08], "Si101": [7.5, 0.35, 9.07], "Si102": [1.03, 5.01, 9.79], "Si103": [8.46, 7.11, 1.14], "Si104": [2.51, 10.88, 1.17], "Si105": [0.72, 8.18, 6.21], "Si106": [1.42, 1.39, 8.8], "Si107": [4.73, 8.59, 4.47], "Si108": [4.36, 8.6, 9.08], "Si109": [6.01, 4.41, 8.29], "Cr110": [2.06, 3.99, 4.24]}}, "gap_in_hse06_ev": 5.88, "gap_in_r2scan_ev": 4.75, "levels": [{"charges": "+3/+2", "above_valence_edge_in_hse06_ev": 0.19, "below_conduction_edge_in_hse06_ev": 5.69, "above_valence_edge_in_r2scan_ev": -0.17}, {"charges": "+2/+1", "above_valence_edge_in_hse06_ev": 1.54, "below_conduction_edge_in_hse06_ev": 4.34, "above_valence_edge_in_r2scan_ev": 1.14}, {"charges": "+1/0", "above_valence_edge_in_hse06_ev": 3.2, "below_conduction_edge_in_hse06_ev": 2.68, "above_valence_edge_in_r2scan_ev": 2.62}, {"charges": "0/−1", "above_valence_edge_in_hse06_ev": 5.6, "below_conduction_edge_in_hse06_ev": 0.28, "above_valence_edge_in_r2scan_ev": 4.52}], "vertical_levels": [{"from_charge": "+3", "to_charge": "+2", "above_valence_edge_in_hse06_ev": 1.71, "below_conduction_edge_in_hse06_ev": 4.17}, {"from_charge": "+2", "to_charge": "+1", "above_valence_edge_in_hse06_ev": 3.78, "below_conduction_edge_in_hse06_ev": 2.1}, {"from_charge": "+1", "to_charge": "+2", "above_valence_edge_in_hse06_ev": -0.61, "below_conduction_edge_in_hse06_ev": 6.49, "notes_on_hse06": ["Here it lies within the valence band."]}, {"from_charge": "+1", "to_charge": "0", "above_valence_edge_in_hse06_ev": 4.82, "below_conduction_edge_in_hse06_ev": 1.06}, {"from_charge": "0", "to_charge": "+1", "above_valence_edge_in_hse06_ev": 1.49, "below_conduction_edge_in_hse06_ev": 4.39}, {"from_charge": "−1", "to_charge": "0", "above_valence_edge_in_hse06_ev": 3.81, "below_conduction_edge_in_hse06_ev": 2.07}], "u_by_charge_in_hse06_ev": {"+2": 1.35, "+1": 1.66, "0": 2.4}, "states_in_hse06": [{"charge": "+3", "unpaired_electrons": 1, "carriers": "on or beside the defect", "lowest_of_the_charges_tried_at_fermi_levels": "below 0.19 eV", "formation_energy_in_r2scan_ev": -0.51, "correction_included_in_hse06_ev": 1.92, "bonds_of_the_added_Cr": "O at 1.55, O at 1.70, O at 1.76, O at 1.82 Å", "atoms_with_most_spin": [{"atom": "Cr110", "spin": 1.04}, {"atom": "O28", "spin": -0.11, "from_the_added_atom_angstrom": 1.6, "bonds": "Cr at 1.55, Mg at 2.22 Å"}], "other_minima": [{"uncorrected_energy_over_this_in_hse06_ev": 0.66, "unpaired_electrons": 3, "carriers": "some trapped elsewhere in the film"}], "unpaired_electrons_tried_in_either_method": [1, 3], "starts": {"HSE06": 2, "r²SCAN": 20}, "largest_force_ev_per_angstrom": 0.022, "relaxed_positions_of_atoms_that_moved_over_0.15_angstrom": {"Ca1": [7.43, 8.4, 8.95], "Ca3": [9.48, 10.28, 0.26], "Ca5": [4.67, 0.05, 9.8], "Ca10": [2.66, 2.68, 0.84], "Ca11": [0.05, 5.81, 1.39], "Mg14": [3.45, 2.86, 7.47], "Mg15": [2.06, 9.62, 3.89], "Mg16": [10.76, 3.34, 6.62], "O23": [5.92, 5.45, 6.95], "O28": [2.74, 3.96, 5.67], "O29": [9.21, 1.96, 6.3], "O31": [1.3, 5.17, 8.09], "O32": [1.14, 7.77, 8.18], "O33": [1.46, 0.52, 1.95], "O35": [4.56, 3.8, 1.22], "O36": [1.79, 0.13, 4.61], "O39": [8.04, 8.4, 0.12], "O45": [8.8, 3.32, 3.61], "O47": [6.83, 5.15, 9.34], "O48": [1.61, 7.34, 1.93], "O50": [0.32, 4.0, 4.58], "O52": [2.24, 4.68, -0.34], "O55": [10.65, 1.49, 3.61], "O57": [9.7, 7.51, 2.01], "O61": [3.32, 6.47, 6.89], "O63": [3.18, 1.32, 8.69], "O69": [2.62, 5.37, 3.26], "O71": [4.42, 1.89, 6.03], "O72": [9.68, 10.11, 2.62], "O73": [1.2, 2.47, 7.63], "O74": [5.32, 7.26, 5.29], "O77": [6.74, 3.22, 5.21], "O78": [0.84, 6.72, 5.95], "O84": [2.16, 2.55, 3.4], "O87": [11.2, 8.39, 3.98], "Si89": [1.3, 1.1, 3.47], "Si96": [4.93, 6.73, 6.78], "Si97": [9.81, 8.63, 3.15], "Si99": [1.76, 6.53, 7.29], "Si105": [0.57, 8.33, 5.67]}}, {"charge": "+2", "unpaired_electrons": 2, "carriers": "on or beside the defect", "lowest_of_the_charges_tried_at_fermi_levels": "above 0.19 eV and below 1.54 eV", "formation_energy_in_r2scan_ev": -0.68, "correction_included_in_hse06_ev": 0.89, "bonds_of_the_added_Cr": "O at 1.68, O at 1.77, O at 1.80, O at 1.86 Å", "atoms_with_most_spin": [{"atom": "Cr110", "spin": 1.88}], "unpaired_electrons_tried_in_either_method": [0, 2], "starts": {"HSE06": 2, "r²SCAN": 13}, "largest_force_ev_per_angstrom": 0.012, "relaxed_positions_of_atoms_that_moved_over_0.15_angstrom": {"Ca1": [7.44, 8.48, 8.94], "Ca2": [5.92, 8.68, 1.17], "Ca3": [9.41, 10.25, 0.32], "Ca4": [5.13, 11.47, 2.57], "Ca9": [8.59, 0.49, 4.12], "Ca10": [2.56, 2.7, 0.91], "Ca11": [0.03, 5.81, 1.51], "Mg15": [2.11, 9.63, 3.93], "Mg16": [11.14, 3.68, 6.69], "Mg18": [2.45, 7.86, 0.39], "O23": [5.95, 5.53, 7.01], "O24": [2.06, 9.81, 0.13], "O25": [0.62, 6.49, 10.35], "O28": [2.29, 3.86, 6.04], "O29": [8.85, 1.74, 6.11], "O31": [1.28, 5.17, 8.15], "O32": [1.17, 7.75, 8.27], "O33": [1.42, 0.46, 2.0], "O34": [9.18, 4.11, 7.29], "O36": [1.73, 0.11, 4.66], "O37": [4.12, 6.97, 1.55], "O39": [8.04, 8.34, 0.07], "O45": [8.8, 3.33, 3.55], "O48": [1.67, 7.18, 2.06], "O50": [0.29, 4.13, 4.47], "O52": [2.25, 4.68, -0.3], "O55": [10.65, 1.52, 3.63], "O56": [6.74, 0.95, 10.39], "O57": [9.71, 7.61, 1.99], "O58": [6.69, 2.11, 1.78], "O61": [3.34, 6.47, 6.97], "O69": [2.95, 5.35, 3.52], "O71": [4.47, 1.88, 6.05], "O72": [9.64, 10.18, 2.71], "O75": [6.5, 4.46, 2.84], "O76": [4.85, 2.47, 3.45], "O78": [0.83, 6.74, 6.02], "O79": [7.02, 10.98, 1.37], "O82": [6.81, 3.12, 7.63], "O84": [2.14, 2.5, 3.42], "O87": [11.22, 8.41, 4.0], "Si89": [1.28, 1.09, 3.51], "Si91": [10.37, 3.11, 3.29], "Si93": [7.48, 1.02, 0.88], "Si94": [3.07, 6.81, 2.76], "Si97": [9.81, 8.69, 3.19], "Si98": [8.35, 2.69, 7.29], "Si99": [1.78, 6.53, 7.35], "Si100": [10.73, 7.38, 9.21], "Si105": [0.58, 8.34, 5.69], "Cr110": [2.14, 4.02, 4.37]}}, {"charge": "+1", "unpaired_electrons": 3, "carriers": "on or beside the defect", "lowest_of_the_charges_tried_at_fermi_levels": "above 1.54 eV and below 3.20 eV", "formation_energy_in_r2scan_ev": 0.46, "correction_included_in_hse06_ev": 0.3, "bonds_of_the_added_Cr": "O at 1.89, O at 1.90, O at 1.93, O at 1.99, O at 2.12 Å", "atoms_with_most_spin": [{"atom": "Cr110", "spin": 2.77}], "unpaired_electrons_tried_in_either_method": [1, 3], "starts": {"HSE06": 2, "r²SCAN": 14}, "largest_force_ev_per_angstrom": 0.011, "relaxed_positions_of_atoms_that_moved_over_0.15_angstrom": {"Ca2": [5.72, 8.41, 1.15], "Ca8": [2.75, 10.9, 6.55], "Ca11": [0.02, 5.77, 1.49], "Mg18": [2.4, 7.7, 0.37], "Mg19": [10.57, 2.54, -0.03], "O24": [2.08, 9.65, 0.08], "O27": [11.0, 3.38, 1.75], "O28": [2.25, 4.24, 6.23], "O35": [4.76, 3.68, 0.88], "O37": [4.09, 6.82, 1.54], "O40": [1.26, 1.79, 10.26], "O44": [9.28, 1.16, 0.48], "O45": [8.94, 3.41, 3.46], "O48": [1.66, 7.09, 2.11], "O50": [0.45, 3.78, 4.5], "O57": [9.73, 7.57, 2.13], "O58": [7.22, 2.71, 1.17], "O62": [8.37, 10.51, 8.76], "O63": [3.08, 1.46, 8.26], "O69": [2.99, 5.11, 3.42], "O71": [4.13, 2.74, 5.35], "O75": [6.59, 4.55, 2.79], "O76": [5.28, 2.31, 3.0], "O77": [6.79, 3.24, 4.94], "O79": [7.2, 11.57, 1.84], "O80": [6.0, 0.78, 4.88], "O82": [6.67, 3.05, 7.47], "O84": [2.22, 2.14, 3.22], "Si88": [5.52, 2.3, 4.64], "Si91": [10.5, 3.0, 3.23], "Si92": [7.64, 4.24, 4.0], "Si93": [7.71, 1.21, 0.84], "Si94": [3.05, 6.6, 2.77], "Si95": [5.92, 3.37, 1.89], "Cr110": [2.44, 3.63, 4.44]}}, {"charge": "0", "unpaired_electrons": 4, "carriers": "on or beside the defect", "lowest_of_the_charges_tried_at_fermi_levels": "above 3.20 eV and below 5.60 eV", "formation_energy_in_r2scan_ev": 3.08, "bonds_of_the_added_Cr": "O at 1.98, O at 1.99, O at 2.02, O at 2.06 Å", "atoms_with_most_spin": [{"atom": "Cr110", "spin": 3.69}], "unpaired_electrons_tried_in_either_method": [0, 2, 4], "starts": {"HSE06": 2, "r²SCAN": 14}, "largest_force_ev_per_angstrom": 0.025, "relaxed_positions_of_atoms_that_moved_over_0.15_angstrom": {"Ca10": [2.68, 2.74, 0.91], "Ca11": [0.11, 5.78, 1.46], "Mg18": [2.47, 7.79, 0.32], "O24": [2.12, 9.71, 0.02], "O33": [1.19, 0.1, 1.87], "O48": [1.74, 7.16, 2.04], "O50": [0.14, 3.74, 4.64], "O69": [3.24, 5.26, 3.28], "O84": [2.03, 2.27, 3.03], "Si94": [3.16, 6.73, 2.69]}}, {"charge": "−1", "unpaired_electrons": 5, "carriers": "on or beside the defect", "lowest_of_the_charges_tried_at_fermi_levels": "above 5.60 eV", "formation_energy_in_r2scan_ev": 7.6, "correction_included_in_hse06_ev": 0.14, "bonds_of_the_added_Cr": "O at 1.98, O at 2.04, O at 2.29, O at 2.43 Å", "atoms_with_most_spin": [{"atom": "Cr110", "spin": 4.41}], "other_minima": [{"uncorrected_energy_over_this_in_hse06_ev": 0.13, "unpaired_electrons": 5}], "unpaired_electrons_tried_in_either_method": [1, 3, 5], "starts": {"HSE06": 2, "r²SCAN": 21}, "largest_force_ev_per_angstrom": 0.038, "relaxed_positions_of_atoms_that_moved_over_0.15_angstrom": {"Ca11": [0.29, 5.82, 1.71], "Mg16": [10.84, 3.3, 6.39], "O28": [2.09, 4.04, 6.35], "O31": [1.52, 5.27, 8.35], "O61": [3.51, 6.28, 6.82], "O69": [2.51, 5.41, 2.75], "O73": [0.46, 2.14, 7.76], "Cr110": [2.41, 4.24, 4.35]}}], "notes_on_the_results": {"warnings": ["HSE06 often shares a hole between two O in silica, as at five of our six sites of Al there, where spin resonance finds it on one."]}}